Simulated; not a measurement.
{"formula": "TlAlF4", "space_group": "C2/c", "property": "Seebeck coefficient against doping and temperature", "of": {"carriers": "electrons"}, "method": {"name": "Boltzmann equation at a constant relaxation time, on r²SCAN's bands with spin–orbit coupling", "program": "The DFT code and BoltzTraP2 26.3.1", "known_error": "In our only tests with gaps over 1 eV in r²SCAN, on three oxides and TiCoSb, whose gaps reach 2.2 eV, it fell short of all 14 measured coefficients, typically by a third."}, "notes": ["BoltzTraP2 interpolated the bands from 536 k-points that symmetry leaves distinct, and misses further points near the edges by about 2 meV.", "Each mass is that of one parabolic band with as many electrons and the same conductivity or Seebeck coefficient.", "While one sign of carrier conducts, the coefficient depends on how the relaxation time changes with energy, and not on its length. The second set of values has scattering in proportion to the density of states, which in doped crystals missed measurements by more, nearly always falling short, and sometimes had the wrong sign.", "The highest power factor is sought among the dopings of 10¹⁷ to 10²¹ per cm³ that give the coefficient the carriers' own sign, and leave the Fermi level within 0.5 eV of the gap.", "Doping only moves the Fermi level in the static crystal's bands, which is crude at 10²¹ per cm³. Phonon drag and polarons are left out, and whether the crystal can be so doped or so heated isn't calculated.", "The remaining notes are on the crystal's structure and ground state.", "Without spin–orbit coupling, the gap in r²SCAN of a halide of Tl or Pb is typically about 10% too narrow.", "With spin–orbit coupling a gap in r²SCAN is usually too narrow, so it needn't be nearer the real one than the gap without."], "caution": "Some of these results are doubtful; see the notes after them.", "structure": {"cell": {"a": 13.588, "b": 5.071, "c": 5.097, "beta": 111.46}, "sites": [["Tl", "4e", 0, 0.2383, 0.25], ["Al", "4c", 0.25, 0.25, 0], ["F", "8f", 0.1126, 0.3133, 0.8568], ["F", "8f", 0.2291, 0.0375, 0.2662]], "relaxed_in": "r²SCAN", "starting_structure": "a calculated one from the Materials Project"}, "values": {"net_doping_per_cm3": [1e+18, 1e+19, 1e+20, 1e+21], "seebeck_coefficient_microvolt_per_K": {"300 K": [-610, -411, -216, -62], "600 K": [-683, -485, -288, -110], "900 K": [-728, -530, -333, -145]}, "seebeck_coefficient_with_scattering_by_density_of_states_microvolt_per_K": {"300 K": [-589, -392, -203, -47], "600 K": [-664, -466, -269, -89], "900 K": [-703, -504, -307, -116]}, "seebeck_coefficient_by_axis_microvolt_per_K": {"best conducting": {"300 K": [-605, -407, -211, -69], "600 K": [-674, -476, -279, -117], "900 K": [-739, -541, -343, -151]}, "second": {"300 K": [-619, -421, -225, -55], "600 K": [-696, -498, -301, -102], "900 K": [-719, -521, -324, -139]}, "third": {"300 K": [-555, -357, -159, -16], "600 K": [-619, -421, -224, -70], "900 K": [-681, -483, -288, -147]}}, "conductivity_over_relaxation_time_1e18_per_ohm_m_s": {"300 K": [0.03, 0.3, 2.9, 29], "600 K": [0.029, 0.29, 2.9, 29], "900 K": [0.029, 0.29, 2.9, 29]}, "conductivity_over_relaxation_time_by_axis_1e18_per_ohm_m_s": {"best conducting": {"300 K": [0.048, 0.47, 4.7, 44], "600 K": [0.044, 0.44, 4.3, 46], "900 K": [0.043, 0.43, 4.3, 46]}, "second": {"300 K": [0.038, 0.38, 3.9, 40], "600 K": [0.041, 0.41, 4.1, 40], "900 K": [0.042, 0.42, 4.1, 39]}, "third": {"300 K": [0.0031, 0.031, 0.26, 0.98], "600 K": [0.0019, 0.019, 0.17, 0.92], "900 K": [0.0014, 0.014, 0.13, 0.97]}}, "fermi_level_above_the_conduction_band_bottom_eV": {"300 K": [-0.12, -0.06, 0.0, 0.15], "600 K": [-0.29, -0.17, -0.05, 0.14], "900 K": [-0.48, -0.3, -0.12, 0.12]}, "conductivity_mass_in_electron_masses": {"300 K": [0.95, 0.95, 0.96, 0.99], "600 K": [0.98, 0.98, 0.98, 0.97], "900 K": [0.98, 0.98, 0.98, 0.98]}, "seebeck_mass_in_electron_masses": {"300 K": [2.5, 2.5, 2.4, 2.1], "600 K": [2.2, 2.2, 2.2, 2.0], "900 K": [2.1, 2.1, 2.0, 1.9]}, "highest_power_factor_over_relaxation_time_1e10_W_per_m_K2_s": {"300 K": 15, "600 K": 36, "900 K": 61}, "doping_at_that_power_factor_per_cm3": {"300 K": 2e+20, "600 K": 6e+20, "900 K": 1e+21}, "seebeck_coefficient_at_that_power_factor_microvolt_per_K": {"300 K": -165, "600 K": -141, "900 K": -148}, "gap_of_these_bands_eV": 4.67}, "ground_state": {"method": "r²SCAN", "program": "dft", "energy_above_hull_meV_per_atom": 0, "magnetic_order": "none"}, "notes_on_the_results": {"notes": ["The bands have a gap of 4.67 eV, against a gap of 4.93 eV without spin–orbit coupling.", "Within 0.3 eV of their bottom, the conduction bands have minima at the zone-boundary point k = (0.5, 0.5, −0.5) (2 valleys), at a point near k = (0.05, 0.5, −0.5) (2 valleys, 0.11 eV higher) and at the zone-boundary point k = (1, 0, 0) (one valley, 0.29 eV higher). Here k is in the reciprocal axes of the conventional cell. Valleys with a barrier of under 15 meV between them count as one.", "The values without an axis are for grains of all orientations side by side. In so low a symmetry the axes are the conductivity's principal ones, which are found anew at each doping and temperature. It can conduct under 5% as well along the third as it does at best, so the coefficient there is of little use."]}, "run_times": {"this_property": ["r²SCAN+SOC single point with band energies, 3 runs (12 atoms, 60 k-points): from 12 s (bands at 70 k-points) to 27 s (bands at 264 k-points) on 16 vCPUs (AMD EPYC), summing to 65 s.", "BoltzTraP2, band interpolation and Boltzmann transport (12 atoms, 4 bands, 536 irreducible k-points): 6 s on 4 vCPUs (AMD EPYC).", "BoltzTraP2, band interpolation and search for valleys (12 atoms, 4 bands, 536 irreducible k-points): 4 s on 4 vCPUs (Intel Xeon).", "Together these used 18 vCPU-minutes."]}}